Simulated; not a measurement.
{"formula": "CaB4O7", "space_group": "Pmn2_1", "property": "point defect", "of": {"defect": "interstitial Ca"}, "method": {"name": "HSE06 supercell at one k-point, with the atoms held where r²SCAN left them after a search in PBEsol, and corrected for its size", "program": "VASP 6.6.1, with our DFT code for the band gap and the permittivities, and pydefect 0.10.1 for the correction"}, "notes": ["Charges from +2 to 0 were calculated, in a supercell of 120 atoms whose images lie 9.5 Å apart. There, at one mean-value k-point, away from Γ, VASP relaxed nine defect structures with PBEsol, and then, with r²SCAN, the best at each charge that the defect held. A relaxation stops, often at its first step in the second functional, once it is predicted to gain under 4 meV more in the first or 8 meV in the second, and that gain is counted. One that runs out of steps may have up to 50 meV left. The size correction (after Kumagai and Oba) uses a static permittivity of 9.9 to 13.5 by axis.", "Each charge's spin was chosen at a k-point that splits degenerate levels, and in PBEsol unless another came close there, so a higher one may be the true one. Only its likeliest places were calculated, so a lower one may have been missed. Only the nearest neighbours are listed, so longer bonds may be left out.", "The remaining notes are on the crystal's structure and ground state.", "A real form can lie above another if it is made at high pressure or temperature. DFT can also misrank two forms, as r²SCAN puts rutile above anatase, and hcp Co above bcc.", "The gap in r²SCAN is typically 20 to 30% too narrow, by our tests."], "caution": "Some of these results are doubtful; see the notes after them.", "values": {"host_band_gap_eV": 8.59, "stable_charges": [2, 1, 0], "further_charges_may_be_stable": true, "transition_levels": [{"charges": "+2/+1", "above_valence_band_eV": 6.06, "below_conduction_band_eV": 2.53}, {"charges": "+1/0", "above_valence_band_eV": 7.25, "below_conduction_band_eV": 1.34}]}, "structure": {"cell": {"a": 10.583, "b": 4.367, "c": 4.192}, "sites": [["Ca", "2a", 0, 0.1955, 0], ["B", "4b", 0.1206, 0.6731, 0.4933], ["B", "4b", 0.2493, 0.8218, 0.0164], ["O", "2a", 0, 0.7831, 0.6033], ["O", "4b", 0.1336, 0.7229, 0.1529], ["O", "4b", 0.1378, 0.3522, 0.5704], ["O", "4b", 0.2251, 0.8629, 0.6571]], "relaxed_in": "r²SCAN", "starting_structure": "a calculated one from the Materials Project"}, "ground_state": {"method": "r²SCAN", "program": "our DFT code", "energy_above_hull_meV_per_atom": 6, "magnetic_order": "none"}, "notes_on_the_results": {"notes": ["VASP then ran HSE06 on three of the defect's structures and on the perfect cell, with the atoms held. Those are the states that were stable in r²SCAN or might become so, and the hybrid hasn't tested any other charge. The valence-band top is the perfect cell's highest level, moved by r²SCAN's step from its k-point to the true top, and the gap of 8.6 eV is HSE06's by our DFT code.", "As the Fermi level rises through the gap, the defect's charge goes from +2 to +1, then 0. (+2/+1) lies 6.06 eV above the valence-band top and 2.53 eV below the conduction-band bottom. (+1/0) lies 7.25 eV above the valence-band top and 1.34 eV below the conduction-band bottom. No negative state was found to be stable in the gap.", "Counting from the valence-band top, the study from r²SCAN's energies, in the same gap, has (+2/+1) at 5.95 eV; (+1/0) at 7.23 eV.", "At a charge of +2, it has 4 O at 2.08 to 2.29 Å and 1 Ca at 2.36 Å, and one Ca atom has moved 1.3 Å away from it. At a charge of +1, with one unpaired electron and 95% of the atoms' spin on two Ca, it has 4 O at 2.11 to 2.37 Å, 1 Ca at 2.22 Å and 1 B at 2.53 Å, and one Ca atom has moved 1.2 Å away from it. At a charge of 0, with two unpaired electrons and 76% of the atoms' spin on two Ca, it has 4 O at 2.11 to 2.52 Å and 1 Ca at 2.41 Å, and one Ca atom has moved 1.1 Å away from it.", "No run was made at a negative charge, since the search stops where PBEsol shows no level of the defect's own for more electrons, so such a state isn't ruled out.", "In r²SCAN another spin lay about as low at a charge of 0. The hybrid wasn't run with that spin, so such a charge may be more stable than it seems here.", "HSE06 often makes so wide a gap too narrow, by a few tenths of an eV or, in the widest, by over 2 eV, so levels may lie further from one edge or both than is given, and one just inside the true gap may be missed.", "The remaining notes are on the crystal's structure and ground state.", "The crystal lies 6 meV per atom above another structure of this formula, one from the Materials Project in space group P2_1/c."], "on_the_method": {"known_error": "This sort of defect wasn't checked systematically, but donors' levels deeper than 0.1 eV were 0.3 eV from measured ones on average, and anion vacancies' 0.5 eV."}}, "run_times": {"this_property": ["Our DFT code, r²SCAN single point (24 atoms, 60 k-points): 12 s on 4 vCPUs (AMD EPYC).", "Our DFT code, HSE06 single point with band energies (24 atoms, 36 k-points, bands at 2 k-points): 41 s on 16 vCPUs (AMD EPYC).", "Our DFT code, r²SCAN single point with band energies (24 atoms, 147 k-points, bands at 4 k-points): 20 s on 4 vCPUs (AMD EPYC).", "Our DFT code, r²SCAN DFPT Γ-point phonons, permittivity and Born charges with their ground state (24 atoms, 60 k-points, further k-points of its own for the field's response): 46 s on 16 vCPUs (AMD EPYC).", "pydefect, finite-size charge corrections, 9 runs: 2 to 4 s each on 4 vCPUs (AMD EPYC), summing to 24 s.", "Its runs, timed or not, include those on the perfect crystal, and the semilocal search for the defect's structures."]}}